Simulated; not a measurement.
{"material": "Ca(111) on Ti₂N(110) (anti-rutile structure)", "family": "metal films on conducting carbides and nitrides", "design": {"metal": "Ca(111)", "substrate": "Ti2N(110)"}, "interface": "Ca(111) on Ti₂N(110) (anti-rutile structure)", "metal_structure": "fcc", "model": "A clean film on a clean face, at 0 K. It is strained to a common cell with at least six of its atoms to a layer, and never to a smaller one or a multiple of that, even where the two lattices match, so it usually meets the face at many different sites. The work of adhesion is the work to part them, or twice the metal's surface energy if that is less. The contact angle follows from it by the Young–Dupré equation.", "method": "r²SCAN+rVV10 with PAW at 450 eV, in the DFT code. The learned potential PET-MAD searched for the face's reconstruction and the film's placing, and DFT relaxed the lowest that it found, with the ceramic's lower half held and the film's outer layers rigid. There is no dipole correction. Each material's crystal and surface energy, and an insulator's band edges, were calculated once beforehand, and aren't among this design's timed runs.", "check_against_measurements": {"summary": "The work of adhesion was compared with published wetting, mostly read at second hand (Samsonov 1980, Xiao 1996, Nicholas 1998, Frage 2002, and others). Nearly all is of liquid drops, whose works were divided by 0.78, the median ratio of the liquids' measured tensions to the calculated surface energies. Only six pairs on these crystals were scored, too few for a verdict. Changes between Ag, Cu, Co and Ni on TiN were 0.89 J/m² off, against 1.68 for predicting none. The one change of substrate was 2.7 J/m² off, against a single doubtful angle for Co on ZrN, so the least change is supported only for a change of metal. On TiN and TiC, Ag, Cu, Co and Sn came out 0.5 to 1.2 J/m² too high. Pairs that reacted in the laboratory or were disputed were left out, though some are allowed here, such as Co on TiC. The angle was not scored, and the height is unchecked. Those six are all on the rock salt structure. Two that were found later, Cu on Mo₂C and Ag on Ti₂SnC, were missed by 0.1 and 0.2 J/m². The second was calculated to wet fully, so its value is just twice silver's surface energy. The other structures are unchecked, as are films of Sb, Bi and compounds.", "properties": {"work of adhesion": {"bar": "missed, with an error in a change of 1.30 J/m² where at most 0.45 was allowed, on 4 independent changes where 8 were needed", "least_change_taken_as_resolved": "1.5 J/m²"}}}, "caution": "Some of these results are doubtful; see the notes after them.", "work_of_adhesion_J_per_m2": 1.12, "work_to_part_J_per_m2": 1.83, "work_to_part_before_sides_relax_J_per_m2": 2.22, "work_to_part_by_PET_MAD_J_per_m2": 1.57, "given_back_as_sides_relax_J_per_m2": {"film": 0.32, "ceramic": 0.07}, "contact_angle_degrees": 0, "metal_surface_energy_J_per_m2": 0.56, "ceramic_surface_energy_mean_of_both_faces_J_per_m2": 2.87, "first_layer_above_highest_ceramic_atom_angstrom": 2.08, "first_layer_to_nearest_ceramic_atom": {"Ca–Ti": {"least_angstrom": 3.02, "mean_angstrom": 3.16, "film_atoms": 6, "film_atoms_near_the_least": 6, "near_means_within_angstrom": 0.35}, "Ca–N": {"least_angstrom": 2.53, "mean_angstrom": 3.48, "film_atoms": 6, "film_atoms_near_the_least": 3, "near_means_within_angstrom": 0.35}}, "in_the_top_angstrom_of_a_cell_of_the_bare_face": "1 Ti", "area_angstrom2": 84.1, "film_principal_strains": [0.0259, 0.025], "angle_as_laid_between_film_shortest_in_plane_bond_and_face_shortest_repeat_degrees": 0.0, "k_mesh": [4, 2, 1], "crystals": ["Ti₂N is indexed in P42/mnm, with a = 4.925 Å, c = 3.019 Å, as DFT relaxed it. It started from the Crystallography Open Database's entry 1100031, which PET-MAD relaxed first."], "structure_relaxed_by_PET_MAD": {"cell_angstrom": [[-6.965, 0.0, 0.0], [0.0, -12.074, 0.0], [0.0, 0.0, 32.925]], "elements": ["Ti", "Ti", "Ti", "Ti", "N", "N", "N", "N", "Ti", "Ti", "Ti", "Ti", "Ti", "Ti", "Ti", "Ti", "N", "N", "N", "N", "Ti", "Ti", "Ti", "Ti", "Ti", "Ti", "Ti", "Ti", "Ti", "Ti", "Ti", "Ti", "Ti", "Ti", "Ti", "Ti", "N", "N", "N", "N", "N", "N", "N", "N", "Ti", "Ti", "Ti", "Ti", "Ti", "Ti", "Ti", "Ti", "N", "N", "N", "N", "Ti", "Ti", "Ti", "Ti", "Ti", "Ti", "Ti", "Ti", "N", "N", "N", "N", "Ti", "Ti", "Ti", "Ti", "Ca", "Ca", "Ca", "Ca", "Ca", "Ca", "Ca", "Ca", "Ca", "Ca", "Ca", "Ca", "Ca", "Ca", "Ca", "Ca", "Ca", "Ca", "Ca", "Ca", "Ca", "Ca", "Ca", "Ca"], "positions_angstrom": [[-3.482, -9.058, 5.5], [-3.482, -6.04, 5.5], [-3.482, -3.021, 5.5], [-3.482, -0.002, 5.5], [-3.484, -7.548, 6.791], [-3.484, -4.53, 6.791], [-3.484, -1.511, 6.791], [-3.484, -10.567, 6.791], [-5.59, -7.548, 6.793], [-5.59, -4.53, 6.793], [-5.59, -1.511, 6.793], [-5.59, -10.567, 6.793], [-1.378, -7.548, 6.791], [-1.378, -4.53, 6.791], [-1.378, -1.511, 6.791], [-1.378, -10.567, 6.791], [-0.001, -9.058, 6.722], [-0.001, -6.039, 6.722], [-0.001, -3.02, 6.722], [-0.001, -0.002, 6.722], [-3.483, -9.057, 8.202], [-3.483, -6.038, 8.202], [-3.483, -3.02, 8.202], [-3.483, -0.001, 8.202], [-0.001, -9.056, 8.864], [-0.001, -6.037, 8.864], [-0.001, -3.019, 8.864], [-0.001, -0.0, 8.864], [-2.067, -7.546, 10.272], [-2.067, -4.528, 10.272], [-2.067, -1.509, 10.272], [-2.067, -10.565, 10.272], [-4.898, -7.546, 10.272], [-4.898, -4.528, 10.272], [-4.898, -1.509, 10.272], [-4.898, -10.565, 10.272], [0.0, -7.546, 10.272], [0.0, -4.528, 10.272], [0.0, -1.509, 10.272], [0.0, -10.565, 10.272], [-3.482, -9.056, 10.272], [-3.482, -6.037, 10.272], [-3.482, -3.019, 10.272], [-3.482, 0.0, 10.272], [-0.004, -9.051, 11.689], [-0.003, -6.037, 11.723], [-0.004, -3.023, 11.689], [-0.005, 0.0, 11.651], [-3.46, -9.036, 12.344], [-3.457, -6.039, 12.373], [-3.461, -3.042, 12.346], [-3.464, -0.002, 12.315], [-3.463, -7.551, 13.843], [-3.462, -4.526, 13.845], [-3.468, -1.508, 13.756], [-3.467, -10.568, 13.752], [-5.563, -7.57, 13.749], [-5.563, -4.505, 13.751], [-5.552, -1.493, 13.61], [-5.552, -10.581, 13.605], [-1.361, -7.567, 13.811], [-1.361, -4.508, 13.812], [-1.382, -1.495, 13.654], [-1.382, -10.579, 13.655], [0.016, -9.094, 13.847], [0.024, -6.038, 13.897], [0.017, -2.981, 13.847], [0.01, 0.0, 13.788], [-3.498, -9.125, 15.107], [-3.468, -6.041, 15.166], [-3.498, -2.953, 15.109], [-3.524, 0.0, 15.044], [-6.774, -2.177, 16.396], [-3.258, -0.01, 18.06], [-6.719, -6.037, 16.457], [-3.153, -4.079, 18.068], [-6.771, -9.907, 16.397], [-3.156, -7.999, 18.064], [-3.123, -2.008, 21.246], [-6.632, -0.001, 20.616], [-3.115, -6.04, 21.267], [-6.615, -4.028, 20.667], [-3.123, -10.07, 21.242], [-6.613, -8.044, 20.668], [-5.44, -2.018, 24.222], [-1.958, -0.005, 24.222], [-5.44, -6.043, 24.222], [-1.958, -4.03, 24.222], [-5.44, -10.067, 24.222], [-1.958, -8.055, 24.222], [-7.762, -2.018, 27.425], [-4.28, -0.005, 27.425], [-7.762, -6.042, 27.425], [-4.28, -4.03, 27.425], [-7.762, -10.067, 27.425], [-4.28, -8.055, 27.425]]}, "structure_relaxed_by_DFT": {"cell_angstrom": [[-6.965, 0.0, 0.0], [0.0, -12.074, 0.0], [0.0, 0.0, 32.925]], "elements": ["Ti", "Ti", "Ti", "Ti", "N", "N", "N", "N", "Ti", "Ti", "Ti", "Ti", "Ti", "Ti", "Ti", "Ti", "N", "N", "N", "N", "Ti", "Ti", "Ti", "Ti", "Ti", "Ti", "Ti", "Ti", "Ti", "Ti", "Ti", "Ti", "Ti", "Ti", "Ti", "Ti", "N", "N", "N", "N", "N", "N", "N", "N", "Ti", "Ti", "Ti", "Ti", "Ti", "Ti", "Ti", "Ti", "N", "N", "N", "N", "Ti", "Ti", "Ti", "Ti", "Ti", "Ti", "Ti", "Ti", "N", "N", "N", "N", "Ti", "Ti", "Ti", "Ti", "Ca", "Ca", "Ca", "Ca", "Ca", "Ca", "Ca", "Ca", "Ca", "Ca", "Ca", "Ca", "Ca", "Ca", "Ca", "Ca", "Ca", "Ca", "Ca", "Ca", "Ca", "Ca", "Ca", "Ca"], "positions_angstrom": [[-3.482, -9.058, 5.5], [-3.482, -6.04, 5.5], [-3.482, -3.021, 5.5], [-3.482, -0.002, 5.5], [-3.484, -7.548, 6.791], [-3.484, -4.53, 6.791], [-3.484, -1.511, 6.791], [-3.484, -10.567, 6.791], [-5.59, -7.548, 6.793], [-5.59, -4.53, 6.793], [-5.59, -1.511, 6.793], [-5.59, -10.567, 6.793], [-1.378, -7.548, 6.791], [-1.378, -4.53, 6.791], [-1.378, -1.511, 6.791], [-1.378, -10.567, 6.791], [-0.001, -9.058, 6.722], [-0.001, -6.039, 6.722], [-0.001, -3.02, 6.722], [-0.001, -0.002, 6.722], [-3.483, -9.057, 8.202], [-3.483, -6.038, 8.202], [-3.483, -3.02, 8.202], [-3.483, -0.001, 8.202], [-0.001, -9.056, 8.864], [-0.001, -6.037, 8.864], [-0.001, -3.019, 8.864], [-0.001, -0.0, 8.864], [-2.067, -7.546, 10.272], [-2.067, -4.528, 10.272], [-2.067, -1.509, 10.272], [-2.067, -10.565, 10.272], [-4.898, -7.546, 10.272], [-4.898, -4.528, 10.272], [-4.898, -1.509, 10.272], [-4.898, -10.565, 10.272], [0.0, -7.546, 10.272], [0.0, -4.528, 10.272], [0.0, -1.509, 10.272], [0.0, -10.565, 10.272], [-3.482, -9.056, 10.272], [-3.482, -6.037, 10.272], [-3.482, -3.019, 10.272], [-3.482, 0.0, 10.272], [-0.01, -9.049, 11.691], [-0.007, -6.037, 11.72], [-0.009, -3.025, 11.692], [-0.013, -0.0, 11.649], [-3.473, -9.039, 12.344], [-3.474, -6.038, 12.369], [-3.473, -3.037, 12.345], [-3.473, -0.001, 12.322], [-3.48, -7.544, 13.804], [-3.48, -4.532, 13.804], [-3.479, -1.515, 13.732], [-3.479, -10.561, 13.731], [-5.581, -7.572, 13.75], [-5.581, -4.503, 13.75], [-5.57, -1.484, 13.625], [-5.569, -10.591, 13.624], [-1.378, -7.57, 13.778], [-1.378, -4.505, 13.778], [-1.392, -1.487, 13.665], [-1.392, -10.588, 13.664], [0.003, -9.098, 13.869], [0.004, -6.038, 13.907], [0.003, -2.977, 13.87], [-0.002, 0.0, 13.786], [-3.5, -9.105, 15.084], [-3.486, -6.038, 15.142], [-3.5, -2.971, 15.085], [-3.531, -0.001, 15.024], [-6.825, -2.248, 16.375], [-3.281, -0.004, 18.035], [-6.835, -6.038, 16.435], [-3.221, -4.06, 18.053], [-6.826, -9.83, 16.374], [-3.225, -8.021, 18.053], [-3.118, -2.009, 21.2], [-6.648, -0.001, 20.577], [-3.112, -6.04, 21.213], [-6.626, -4.029, 20.612], [-3.119, -10.071, 21.2], [-6.627, -8.047, 20.613], [-5.441, -2.017, 24.146], [-1.959, -0.004, 24.146], [-5.441, -6.042, 24.146], [-1.959, -4.029, 24.146], [-5.441, -10.066, 24.146], [-1.959, -8.054, 24.146], [-7.763, -2.017, 27.349], [-4.281, -0.004, 27.349], [-7.763, -6.042, 27.349], [-4.281, -4.029, 27.349], [-7.763, -10.066, 27.349], [-4.281, -8.054, 27.349]]}, "work_of_adhesion_is_capped": "The calculated work to part is larger than the metal's own work of cohesion, so the work of adhesion is the latter. The work to part is the interface's, and a margin of under about 0.1 J/m² doesn't settle which would break first.", "notes_on_the_results": {"known_limit": "The work to part is the strained film's, while the metal's surface energy is the unstrained one. The contact angle, the cap on the work of adhesion and any interface energy therefore mix the two, and may be biased where the strain changes the film's area by over 5%, as it does in this cell. The size of that bias wasn't calculated. ", "warnings": ["In every placing that PET-MAD tried, some atom left its layer, so this interface is not abrupt."]}, "run_times": ["search of a film's placings with PET-MAD (96 atoms): 94 s on 16 vCPUs (AMD EPYC).", "r²SCAN+rVV10 relaxation of a slab, 5 runs (24 to 96 atoms): 19 to 436 s each on 16 vCPUs (AMD EPYC, Intel Xeon)."]}